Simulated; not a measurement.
{"film": "amorphous In–Ga–Zn oxide (In:Ga:Zn = 1:2:1)", "defect": "one added H", "method": "Plane-wave PAW DFT in VASP 6.6.1, with the potentials In_d, Ga_d_GW, Zn, O and H, at 450 eV, in a periodic amorphous cell of about 72 metal atoms, made self-consistent at the one k-point (¼, ¼, ¼). Each run begins with a rough one in PBEsol, which in a charged cell gives a BRMIX warning, as it starts from neutral atoms. Every run is a single point at a structure that r²SCAN relaxed in our DFT code, in a cell that a learned potential had quenched. A defect's structure is a minimum from a search about one site. It needn't be the lowest there, nor its charge the stable one. The cell has one defect for about 100 O, and a uniform background cancels any charge. Its O are matched to the perfect film's by the least movement, which also names any vacant site, and a distance from the defect is from the nearest of that site and its H. r²SCAN and LAK are meta-GGAs, and HSE06 is a screened hybrid. A shift is a core electron's binding energy, as XPS sees it, less its element's mean in the perfect cell. An initial-state shift has no hole, and is that of the depth of r²SCAN's 1s level, for the metals too. A shift with the hole comes from the cost in total energy of taking an electron from one atom's O 1s, In 3d, Ga 2p or Zn 2p shell and out of the cell, while the valence electrons relax, without spin, and the atoms and the other core electrons are held. That cost less the 1s level's depth is set against its mean over eight O, or two atoms of that metal, drawn at random from the perfect cell, and the difference is added to the initial-state shift. A defect's cell is aligned with the perfect one on the levels of the half of the atoms that lie furthest from the defect. The atoms described are any hydroxyl's O, the nearest metal to any H on metal and, where electrons are trapped, the nearby metal or pair of metals whose spheres gain most s electrons in r²SCAN. Beside an H, those must also match the metals that hold the electrons in our DFT code. If that leaves no O or no metal, the most changed one is added, which is that within 4 Å whose 1s level the defect moves most, up or down. In, Ga and Zn count as bonded to O within 2.65, 2.35 and 2.5 Å, and to H within 2.45, 2.2 and 2.25, and H to O within 1.3.", "film's_making": "The film is modelled by 8 cubic, periodic and stoichiometric cells of 171 atoms, with no surface and no hydrogen of their own. A learned potential cooled each from a melt, at 10 K/ps from 1,900 to 700 K, at no pressure. r²SCAN relaxed the cells to zero pressure, though a cube keeps a shear stress of about 1 GPa, and aged them: it put a vacancy (neutral, and +2) or a proton at each O, or a hydride beside each metal atom, relaxed, undid that and relaxed again, and kept any form that was over 0.04 eV lower with no O–O or metal–metal bond. A wider search can still find lower ones. A sputtered or ALD film isn't made so, and its structure may differ.", "known_errors": "An initial-state shift can have the wrong sign beside a defect: in our first 450 or so defects, r²SCAN's hole added 0.4 to 1.0 eV at a hydroxyl, and took 0.3 to 1.0 eV from a metal with trapped electrons, 0.2 ± 0.1 from a hydride's metal and 0.1 ± 0.2 from an O beside a vacancy. Beside a charged defect that was alone, with no free carriers, the shifts would be roughly 0.2 eV higher for each positive charge and lower for each negative one, which can be 100% of them, and that isn't added. The few drawn atoms leave the zero of the shifts with a hole unsure by about 0.04 eV, or 8% of a shift of 0.5 eV. In five defects' cells, a cutoff of 600 eV or four k-points moved r²SCAN's shifts by at most 0.01 eV, or 2% of their mean size. Between gases, such shifts were within about 5% of those of PySCF with all electrons, though each metal had only two or three gases. No larger cell was tried, and no second code has repeated a film.", "lab_check": "Against hydroxyls' measured O 1s shifts in eight crystalline hydroxides and oxyhydroxides, r²SCAN's were 14% (0.16 eV) off on average, mostly too small, which passes our bar of 25%. LAK's and HSE06's were 12% off. In amorphous InGaZnO₄, ZnGa₂O₄ and ZnAl₂O₄, seven separations of O 1s from a metal's line, less the same in that metal's own oxide, were 92% (0.23 eV) off in r²SCAN, which misses that bar, though the sources themselves scatter by 0.1 to 0.3 eV. The shifts of metal–metal bonds in GaSe and InSe had the right sign and were 33% too small, but are too few for a test. No shift at a vacancy or a hydride was checked.", "series": "XPS shifts: added H atoms in amorphous In–Ga–Zn oxide (In:Ga:Zn = 1:2:1)", "cell": {"name": "cell 8, site 113", "atoms_with_no_defect": "In18 Ga36 Zn18 O99", "side_Å": 12.93, "film's_density_g/cm³": 5.66}, "charge": "−1", "hydrogen_is": "H on metal", "atoms_within_4_Å_of_the_defect_or_described_below,_by_their_numbers_in_this_cell,_xyz_in_Å": "H 171: 0.00 0.00 0.00; Zn 68: -1.54 0.51 -0.30; Ga 40: 0.98 -0.51 1.44; O 81: 2.21 0.80 0.64; Ga 43: 1.95 1.31 -1.18; O 160: -0.65 -1.39 2.21; O 161: 1.53 -2.18 0.52; O 101: 0.52 2.62 -0.58; O 168: -2.19 -1.31 -1.04; O 152: -2.14 1.00 1.47; O 104: 0.48 1.18 2.70; Ga 31: -0.92 -2.52 -1.68; O 166: 2.58 -0.46 -1.84; In 9: 0.66 2.80 1.45; O 139: 1.07 1.30 -2.89; O 80: 0.45 -1.86 -2.78; O 84: -2.94 1.24 -1.39; Ga 22: 2.76 -2.03 -0.91; In 1: -1.37 0.42 3.34; O 169: 2.16 -0.89 2.86; In 12: 0.02 -3.60 1.15; Ga 38: 1.71 -0.38 -3.54", "about_this_form": ["This form came from a search for H on metal, which usually isn't the lowest at this charge: in r²SCAN a hydroxyl beside a metal–metal bond is often lower.", "The film doesn't go back once this defect is undone, so its changes include a lasting rearrangement."], "atoms": [{"line": "O 1s of atom 81", "is": "the most changed O within 4 Å", "neighbours_(and_how_many_O_each_metal_has)": "Ga at 1.91 Å (5 O), Ga at 1.97 Å (5 O), Ga at 1.97 Å (6 O)", "from_the_defect_Å": 2.43, "in_the_perfect_film": "Ga at 1.84 Å (4 O), Ga at 1.94 Å (5 O), Zn at 2.21 Å (4 O), In at 2.33 Å (6 O)", "moved_from_there_Å": 1.69, "initial-state_shift_in_r²SCAN_eV": -0.47, "of_which_the_change_from_the_perfect_film_eV": -0.93, "shift_with_the_hole_eV": {"r²SCAN": -0.49, "LAK": -0.51, "HSE06": -0.51}}, {"line": "Zn 2p of atom 68", "is": "the nearest metal to an H on metal", "neighbours": "O at 1.92, 1.93 and 2.06 Å; H at 1.65 Å; nearest metal Zn at 2.92 Å", "from_the_defect_Å": 1.65, "in_the_perfect_film": "O at 1.92, 1.93, 1.93 and 2.21 Å; nearest metal Zn at 3.07 Å", "moved_from_there_Å": 0.08, "initial-state_shift_in_r²SCAN_eV": -0.06, "of_which_the_change_from_the_perfect_film_eV": 0.01, "shift_with_the_hole_eV": {"r²SCAN": -0.31, "LAK": -0.35, "HSE06": -0.33}}], "other_atoms_within_4_Å": {"columns": "the atom (and its neighbours), its distance from the defect in Å, its initial-state shift in r²SCAN, and the change in that from the perfect film, in eV", "rows": ["Ga 40 (5 O and 1 H, was 4 O) 1.81 -0.17 -0.28", "Ga 43 (5 O) 2.63 0.01 -0.29", "O 160 (In2GaZn, was InGaZn) 2.70 -0.43 -0.36", "O 161 (In2Ga2) 2.71 0.14 -0.53", "O 101 (InGa2) 2.73 0.01 0.09", "O 168 (GaZn3, was GaZn2) 2.75 0.25 0.17", "O 152 (InGaZn, was In2GaZn) 2.78 -0.39 -0.25", "O 104 (In3Ga, was In3) 2.99 0.11 0.59", "Ga 31 (4 O) 3.17 -0.05 0.04", "O 166 (Ga3) 3.20 -0.26 -0.12", "In 9 (4 O, was 6 O) 3.22 0.11 0.02", "O 139 (Ga3) 3.35 0.02 -0.22", "O 80 (InGa2) 3.37 -0.09 -0.06", "O 84 (GaZn2) 3.48 -0.95 -0.52", "Ga 22 (4 O) 3.55 -0.07 -0.32", "In 1 (6 O) 3.63 -0.01 0.24", "O 169 (In2Ga) 3.70 -0.80 -0.63", "In 12 (6 O, was 5 O) 3.78 -0.40 -0.20", "Ga 38 (5 O) 3.95 -0.11 -0.13"]}, "initial-state_shifts_in_r²SCAN_of_the_cell's_99_O": {"mean_change_from_the_perfect_film_of_the_12_within_4_Å_eV": -0.23, "greatest_eV": {"here": 0.84, "at_the_same_sites_in_the_perfect_film": 0.93}, "number_over_+0.8_eV": {"here": 2, "at_the_same_sites_in_the_perfect_film": 1}}, "rough_addition_to_the_shifts_beside_the_defect_if_it_were_alone,_with_no_background_or_free_carriers,_as_a_point_charge_in_the_film's_calculated_static_permittivity_eV": -0.21, "mean_seconds_for_one_hole_on_16_vCPUs,_with_the_last_two_starting_from_r²SCAN's_orbitals": {"the start in PBEsol": 267, "r²SCAN": 444, "LAK": 464, "HSE06": 2866}, "run_times": ["r²SCAN ground state, with core levels and field gradients, in VASP, 2 runs (171 to 172 atoms): 720 to 765 s each on 16 vCPUs (Intel Xeon).", "single points with a core hole in r²SCAN, then LAK, then HSE06, in VASP, 2 runs (172 atoms): 3,982 to 4,104 s each on 16 vCPUs (AMD EPYC, Intel Xeon).", "LAK ground state, with core levels and field gradients, in VASP (172 atoms): 1,393 s on 16 vCPUs (AMD EPYC).", "HSE06 ground state, with core levels and field gradients, in VASP (172 atoms): 3,257 s on 16 vCPUs (Intel Xeon)."]}